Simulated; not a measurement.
{"formula": "ErCu(TeO3)2Br", "space_group": "P2_1/c", "property": "electric field gradients and quadrupole couplings", "method": {"name": "r²SCAN+U (U = 3 eV on Cu)", "program": "our DFT code", "known_error": "In our tests on 74 crystals, none a known magnet or with a U, 83 quadrupole couplings lay typically 10% from the measured ones, but small ones can be far off, and in four salts with nearly degenerate d orbitals Fe's Mössbauer splittings were mostly 1.6 to 3 times too large."}, "notes": ["The gradients are for atoms at rest. Vzz is the tensor's principal value of largest size. A coupling is the size of eQVzz/h, for the isotope's tabulated quadrupole moment Q (Stone, IAEA, INDC(NDS)-0833, 2021). A site's number counts its element's sites in the structure's order.", "Spin–orbit coupling is left out, which can move the gradients at and beside Te. In our tests it moved some heavy elements' by next to nothing, and Bi's in Bi₂Se₃ by over half.", "The gradients are those of the magnetic state, whose order, uneven filling of the orbitals or slight distortion can give a site a gradient or an asymmetry that the structure's symmetry forbids. Where it makes a site's atoms differ, the largest is given. An NQR line leaves out the hyperfine field of that order, which would split it.", "Any hyperfine field from the 4f moments of Er is left out.", "The remaining notes are on the crystal's structure and ground state.", "Er is calculated as trivalent, with its 4f electrons held in the core, so their moment and levels are left out. Its PAW file is pslibrary's, regenerated with an added f projector that was set by agreement with VASP.", "In our tests on ten oxides and oxychlorides of divalent Cu, the gap in r²SCAN with a U missed measured ones by 0.4 eV on average, and was from 1.0 too narrow to 0.4 too wide.", "The ground state leaves out spin–orbit coupling, which may narrow its gap.", "r²SCAN+U can choose the wrong magnetic order, or give one to a crystal that really has none."], "caution": "The crystal's structure or ground state is in some doubt; see the notes after the results.", "values": {"sites": {"Er": {"Vzz_1e21_V_per_m2": null}, "Cu": {"Vzz_1e21_V_per_m2": -12.5, "asymmetry": 0.03, "Vzz_axis": "at 83° to its shortest bond (to O)", "isotope": "63Cu", "quadrupole_coupling_size_MHz": 66.4, "highest_NQR_line_MHz": 33.2}, "Te1": {"Vzz_1e21_V_per_m2": -46.0, "asymmetry": 0.18}, "Te2": {"Vzz_1e21_V_per_m2": -45.6, "asymmetry": 0.14}, "Br": {"Vzz_1e21_V_per_m2": 5.18, "asymmetry": 0.69, "isotope": "79Br", "quadrupole_coupling_size_MHz": 38.6, "highest_NQR_line_MHz": 20.8}, "O1": {"Vzz_1e21_V_per_m2": 10.7, "asymmetry": 0.59, "isotope": "17O", "quadrupole_coupling_size_MHz": 6.6, "highest_NQR_line_MHz": 1.87}, "O2": {"Vzz_1e21_V_per_m2": 9.38, "asymmetry": 0.28, "isotope": "17O", "quadrupole_coupling_size_MHz": 5.8, "highest_NQR_line_MHz": 1.72}, "O3": {"Vzz_1e21_V_per_m2": 10.9, "asymmetry": 0.23, "isotope": "17O", "quadrupole_coupling_size_MHz": 6.76, "highest_NQR_line_MHz": 2.01}, "O4": {"Vzz_1e21_V_per_m2": 10.7, "asymmetry": 0.15, "isotope": "17O", "quadrupole_coupling_size_MHz": 6.6, "highest_NQR_line_MHz": 1.97}, "O5": {"Vzz_1e21_V_per_m2": 10.4, "asymmetry": 0.59, "isotope": "17O", "quadrupole_coupling_size_MHz": 6.43, "highest_NQR_line_MHz": 1.82}, "O6": {"Vzz_1e21_V_per_m2": 9.39, "asymmetry": 0.45, "isotope": "17O", "quadrupole_coupling_size_MHz": 5.81, "highest_NQR_line_MHz": 1.68}}}, "structure": {"cell": {"a": 5.381, "b": 14.883, "c": 9.304, "beta": 97.63}, "sites": [["Er", "4e", 0.247, 0.0878, 0.4817], ["Cu", "4e", 0.2362, 0.2316, 0.1969], ["Te", "4e", 0.2528, 0.6425, 0.7731], ["Te", "4e", 0.2624, 0.5975, 0.279], ["Br", "4e", 0.2403, 0.103, 0.9599], ["O", "4e", 0.0045, 0.1708, 0.6149], ["O", "4e", 0.0184, 0.6836, 0.2012], ["O", "4e", 0.122, 0.5208, 0.1305], ["O", "4e", 0.3816, 0.5394, 0.8747], ["O", "4e", 0.4735, 0.1458, 0.3116], ["O", "4e", 0.4912, 0.208, 0.6109]], "relaxed_in": "r²SCAN+U (U = 3 eV on Cu)", "starting_structure": "a measured one from the Crystallography Open Database"}, "ground_state": {"method": "r²SCAN+U", "program": "our DFT code", "energy_above_hull_meV_per_atom": 0, "magnetic_order_without_4f_moments": "antiferromagnetic"}, "notes_on_the_results": {"notes": ["In 10²¹ V/m², Vzz comes out as −8.68 (asymmetry 0.72) at Er. That isn't given as a value, since the 4f electrons are frozen as a round shell, which leaves out their own gradient.", "Among the atoms of Cu, Vzz lies along 2 different directions.", "By Löwdin's projections, Cu's d orbitals hold 9.26 electrons, and dxy + dx²−y² − (dxz + dyz)/2 − dz² is −0.65, with z along the axis of Vzz. These counts move charge from anions to cations, so they compare only between sites with like neighbours, and to about 0.03 electron. A positive imbalance makes Vzz more positive, but uneven p orbitals, which aren't counted, often outweigh it.", "The remaining notes are on the crystal's structure and ground state.", "The electrons with a U may settle in several states, and this is the lowest that a search found in this cell."]}, "run_times": {"this_property": ["Our DFT code, r²SCAN+U single point with electric field gradients (88 atoms, 32 k-points, spin-polarised): 3.6 min on 32 vCPUs (AMD EPYC).", "Our DFT code, r²SCAN+U single point (88 atoms, 32 k-points, spin-polarised): 4.7 min on 32 vCPUs (AMD EPYC).", "Together these used 4.4 vCPU-hours."]}}